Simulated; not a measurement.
{"material": "amorphous Ti₀.₆Hf₀.₄O₂ on GaN", "family": "amorphous insulators on GaN and silicon carbide", "design": {"channel": "GaN", "host": "Ti", "guest": "Hf", "share": 0.4, "nitrogen": 0}, "what": "one periodic stack of amorphous Ti₀.₆Hf₀.₄O₂ and GaN(0001), with two interfaces", "formula": "Ga120Hf14Ti21H18N120O79", "method": "Quenched from the melt with the learned potential PET-MAD, and partly relaxed in r²SCAN with the channel's inner planes held. The barriers use this stack's line-up, HSE06 edges for the channel, and dielectric-dependent PBE0 edges for the vibrating glass. The channel is two mirrored halves, whose backs are capped with hydrogen and face each other across a gap.", "check_against_measurements": {"summary": "Barriers for holes were compared with 18 photoemission values from three groups, mostly of simple oxides on GaN. A change of insulator within one group's values was 0.63 eV off, against 1.03 eV for predicting no change, but among the metal oxides alone it was hardly better than predicting no change. Barriers for electrons failed the same check (1.6 eV off, no better than no change), and oxynitrides, the interface's own dipole and the other properties are unchecked.", "properties": {"barrier for holes": {"bar": "missed, with an error in a change of 0.63 eV, where 0.5 was allowed and predicting no change gives 1.03", "least_change_taken_as_resolved": "0.65 eV"}}, "failed": {"barrier for electrons": "an error in a change of 1.63 eV, against a bar of 0.50 and 1.60 for predicting no change"}}, "known_limit": "Against 12 measured cases on GaN and SiC, ten of this method's conduction edges were within about 0.8 eV, as often high as low. MgO's was about 3 eV too low, and that of an oxide of Al and Ti 1.5 eV too high. So a change in the barrier for electrons between insulators was no better than predicting none.", "caveats": ["By our own rule, a cell is partly crystallised if its cations' strongest Bragg peak is over half a perfect crystal's. Glassy ones have 0.15 to 0.4 of it, and some lie between.", "The hybrid's gaps of these glasses can miss those of real films by about 2 eV either way. Silica's is 9.9 eV against a measured 8.9 (Afanas'ev and Stesmans, 2000), and MgO's barriers on GaN are 2.3 eV for holes and 0.1 for electrons, against a measured 1.2 and 2.8 (Supardan and colleagues, 2019)."], "against_photoemission": "This very pair wasn't compared. In the check's TiO₂ on GaN, the insulator's conduction edge over the channel's valence edge is 0.53 eV above one group's measured value, and the barrier for holes is 0.34 eV above one group's measured value. This design may miss by another amount.", "quench_ps": 14.1, "partly_crystallised": false, "strongest_bragg_peak_of_the_cations": 0.303, "barriers_ev": {"electrons": 0.796, "holes": 0.962}, "r2scan_gap_at_one_k_point_ev": 2.34, "largest_force_left_ev_angstrom": 0.063, "structure_from_learned_potential": {"lattice_angstrom": [[9.567, 5.524, 0.0], [-9.567, 5.524, 0.0], [0.0, 0.0, 44.549]], "sites_fractional": [["Ga", 0.9993, 0.496, 0.6295], ["Ga", 0.1656, 0.8333, 0.6312], ["Ga", 0.9978, 0.9956, 0.6294], ["Ga", 0.1708, 0.3343, 0.6301], ["Ga", 0.3375, 0.6727, 0.6285], ["Ga", 0.3346, 0.1654, 0.6322], ["Ga", 0.501, 0.5005, 0.6302], ["Ga", 0.6697, 0.8373, 0.6287], ["Ga", 0.5035, 0.0023, 0.6273], ["Ga", 0.6655, 0.3286, 0.6303], ["Ga", 0.8347, 0.6648, 0.6305], ["Ga", 0.8374, 0.1669, 0.6295], ["N", 0.166, 0.6662, 0.6164], ["N", 0.3332, 1.0, 0.6159], ["N", 0.168, 0.165, 0.617], ["N", 0.3338, 0.5022, 0.6152], ["N", 0.5028, 0.8356, 0.6138], ["N", 0.5, 0.3317, 0.6163], ["N", 0.669, 0.6681, 0.6163], ["N", 0.8364, 0.0016, 0.6143], ["N", 0.6722, 0.1682, 0.6149], ["N", 0.8316, 0.4968, 0.6156], ["N", 0.9988, 0.8307, 0.6149], ["N", 0.0047, 0.3328, 0.615], ["Ga", 0.1664, 0.6668, 0.572], ["Ga", 0.3325, 0.0, 0.572], ["Ga", 0.1671, 0.1664, 0.5723], ["Ga", 0.3332, 0.5001, 0.5716], ["Ga", 0.5005, 0.8335, 0.5707], ["Ga", 0.4998, 0.3327, 0.5722], ["Ga", 0.6673, 0.6668, 0.572], ["Ga", 0.8339, 0.0005, 0.5711], ["Ga", 0.6681, 0.1675, 0.5712], ["Ga", 0.8329, 0.4996, 0.5718], ["Ga", 0.9997, 0.8327, 0.5716], ["Ga", 0.0008, 0.3332, 0.5715], ["N", 0.0, 0.5, 0.5572], ["N", 0.1667, 0.8333, 0.5572], ["N", 0.0, 0.0, 0.5572], ["N", 0.1667, 0.3333, 0.5572], ["N", 0.3333, 0.6667, 0.5572], ["N", 0.3333, 0.1667, 0.5572], ["N", 0.5, 0.5, 0.5572], ["N", 0.6667, 0.8333, 0.5572], ["N", 0.5, 0.0, 0.5572], ["N", 0.6667, 0.3333, 0.5572], ["N", 0.8333, 0.6667, 0.5572], ["N", 0.8333, 0.1667, 0.5572], ["Ga", 0.0, 0.5, 0.5132], ["Ga", 0.1667, 0.8333, 0.5132], ["Ga", 0.0, 0.0, 0.5132], ["Ga", 0.1667, 0.3333, 0.5132], ["Ga", 0.3333, 0.6667, 0.5132], ["Ga", 0.3333, 0.1667, 0.5132], ["Ga", 0.5, 0.5, 0.5132], ["Ga", 0.6667, 0.8333, 0.5132], ["Ga", 0.5, 0.0, 0.5132], ["Ga", 0.6667, 0.3333, 0.5132], ["Ga", 0.8333, 0.6667, 0.5132], ["Ga", 0.8333, 0.1667, 0.5132], ["N", 0.1667, 0.6667, 0.4988], ["N", 0.3333, 1.0, 0.4988], ["N", 0.1667, 0.1667, 0.4988], ["N", 0.3333, 0.5, 0.4988], ["N", 0.5, 0.8333, 0.4988], ["N", 0.5, 0.3333, 0.4988], ["N", 0.6667, 0.6667, 0.4988], ["N", 0.8333, 1.0, 0.4988], ["N", 0.6667, 0.1667, 0.4988], ["N", 0.8333, 0.5, 0.4988], ["N", 0.0, 0.8333, 0.4988], ["N", 1.0, 0.3333, 0.4988], ["Ga", 0.1667, 0.6667, 0.4549], ["Ga", 0.3333, 1.0, 0.4549], ["Ga", 0.1667, 0.1667, 0.4549], ["Ga", 0.3333, 0.5, 0.4549], ["Ga", 0.5, 0.8333, 0.4549], ["Ga", 0.5, 0.3333, 0.4549], ["Ga", 0.6667, 0.6667, 0.4549], ["Ga", 0.8333, 1.0, 0.4549], ["Ga", 0.6667, 0.1667, 0.4549], ["Ga", 0.8333, 0.5, 0.4549], ["Ga", 0.0, 0.8333, 0.4549], ["Ga", 1.0, 0.3333, 0.4549], ["N", 0.0, 0.5, 0.4406], ["N", 0.1667, 0.8333, 0.4406], ["N", 0.0, 0.0, 0.4406], ["N", 0.1667, 0.3333, 0.4406], ["N", 0.3333, 0.6667, 0.4406], ["N", 0.3333, 0.1667, 0.4406], ["N", 0.5, 0.5, 0.4406], ["N", 0.6667, 0.8333, 0.4406], ["N", 0.5, 0.0, 0.4406], ["N", 0.6667, 0.3333, 0.4406], ["N", 0.8333, 0.6667, 0.4406], ["N", 0.8333, 0.1667, 0.4406], ["Ga", 0.0, 0.5, 0.3966], ["Ga", 0.1667, 0.8333, 0.3966], ["Ga", 0.0, 0.0, 0.3966], ["Ga", 0.1667, 0.3333, 0.3966], ["Ga", 0.3333, 0.6667, 0.3966], ["Ga", 0.3333, 0.1667, 0.3966], ["Ga", 0.5, 0.5, 0.3966], ["Ga", 0.6667, 0.8333, 0.3966], ["Ga", 0.5, 0.0, 0.3966], ["Ga", 0.6667, 0.3333, 0.3966], ["Ga", 0.8333, 0.6667, 0.3966], ["Ga", 0.8333, 0.1667, 0.3966], ["N", 0.1667, 0.6667, 0.3823], ["N", 0.3333, 1.0, 0.3823], ["N", 0.1667, 0.1667, 0.3823], ["N", 0.3333, 0.5, 0.3823], ["N", 0.5, 0.8333, 0.3823], ["N", 0.5, 0.3333, 0.3823], ["N", 0.6667, 0.6667, 0.3823], ["N", 0.8333, 1.0, 0.3823], ["N", 0.6667, 0.1667, 0.3823], ["N", 0.8333, 0.5, 0.3823], ["N", 0.0, 0.8333, 0.3823], ["N", 1.0, 0.3333, 0.3823], ["H", 0.3333, 1.0, 0.3594], ["H", 0.1667, 0.1667, 0.3594], ["H", 0.3333, 0.5, 0.3594], ["H", 0.5, 0.8333, 0.3594], ["H", 0.6667, 0.6667, 0.3594], ["H", 0.6667, 0.1667, 0.3594], ["H", 0.8333, 0.5, 0.3594], ["H", 0.0, 0.8333, 0.3594], ["H", 1.0, 0.3333, 0.3594], ["Ga", 0.9997, 0.4987, 0.0013], ["Ga", 0.1673, 0.832, 0.0035], ["Ga", 0.9982, 0.9972, 0.9975], ["Ga", 0.1639, 0.3276, 0.0013], ["Ga", 0.331, 0.6627, 0.9993], ["Ga", 0.3317, 0.1645, 0.0019], ["Ga", 0.4974, 0.4966, 0.001], ["Ga", 0.6691, 0.8325, 0.9979], ["Ga", 0.5002, 0.0029, 0.998], ["Ga", 0.6695, 0.3297, 0.0011], ["Ga", 0.8312, 0.6629, 0.0016], ["Ga", 0.8327, 0.166, 0.9994], ["N", 0.167, 0.6646, 0.0154], ["N", 0.3364, 0.0007, 0.0156], ["N", 0.1623, 0.1611, 0.0146], ["N", 0.3309, 0.4959, 0.0148], ["N", 0.5001, 0.8333, 0.0114], ["N", 0.5007, 0.3298, 0.0148], ["N", 0.6647, 0.6664, 0.0144], ["N", 0.8345, 0.9991, 0.0135], ["N", 0.6661, 0.1625, 0.0146], ["N", 0.834, 0.4985, 0.0153], ["N", 0.9977, 0.8327, 0.0141], ["N", 0.9979, 0.3296, 0.0149], ["Ga", 0.167, 0.6659, 0.0588], ["Ga", 0.335, 0.0007, 0.0588], ["Ga", 0.1654, 0.1654, 0.0584], ["Ga", 0.3331, 0.4996, 0.0584], ["Ga", 0.5004, 0.8337, 0.0569], ["Ga", 0.5003, 0.3329, 0.0584], ["Ga", 0.6663, 0.6673, 0.0582], ["Ga", 0.8339, 0.9999, 0.0574], ["Ga", 0.6665, 0.1656, 0.0582], ["Ga", 0.8336, 0.4998, 0.0588], ["Ga", 0.9994, 0.8341, 0.0583], ["Ga", 0.9993, 0.3323, 0.0584], ["N", 0.0, 0.5, 0.0727], ["N", 0.1667, 0.8333, 0.0727], ["N", 0.0, 0.0, 0.0727], ["N", 0.1667, 0.3333, 0.0727], ["N", 0.3333, 0.6667, 0.0727], ["N", 0.3333, 0.1667, 0.0727], ["N", 0.5, 0.5, 0.0727], ["N", 0.6667, 0.8333, 0.0727], ["N", 0.5, 0.0, 0.0727], ["N", 0.6667, 0.3333, 0.0727], ["N", 0.8333, 0.6667, 0.0727], ["N", 0.8333, 0.1667, 0.0727], ["Ga", 0.0, 0.5, 0.1166], ["Ga", 0.1667, 0.8333, 0.1166], ["Ga", 0.0, 0.0, 0.1166], ["Ga", 0.1667, 0.3333, 0.1166], ["Ga", 0.3333, 0.6667, 0.1166], ["Ga", 0.3333, 0.1667, 0.1166], ["Ga", 0.5, 0.5, 0.1166], ["Ga", 0.6667, 0.8333, 0.1166], ["Ga", 0.5, 0.0, 0.1166], ["Ga", 0.6667, 0.3333, 0.1166], ["Ga", 0.8333, 0.6667, 0.1166], ["Ga", 0.8333, 0.1667, 0.1166], ["N", 0.1667, 0.6667, 0.131], ["N", 0.3333, 1.0, 0.131], ["N", 0.1667, 0.1667, 0.131], ["N", 0.3333, 0.5, 0.131], ["N", 0.5, 0.8333, 0.131], ["N", 0.5, 0.3333, 0.131], ["N", 0.6667, 0.6667, 0.131], ["N", 0.8333, 1.0, 0.131], ["N", 0.6667, 0.1667, 0.131], ["N", 0.8333, 0.5, 0.131], ["N", 0.0, 0.8333, 0.131], ["N", 1.0, 0.3333, 0.131], ["Ga", 0.1667, 0.6667, 0.1749], ["Ga", 0.3333, 1.0, 0.1749], ["Ga", 0.1667, 0.1667, 0.1749], ["Ga", 0.3333, 0.5, 0.1749], ["Ga", 0.5, 0.8333, 0.1749], ["Ga", 0.5, 0.3333, 0.1749], ["Ga", 0.6667, 0.6667, 0.1749], ["Ga", 0.8333, 1.0, 0.1749], ["Ga", 0.6667, 0.1667, 0.1749], ["Ga", 0.8333, 0.5, 0.1749], ["Ga", 0.0, 0.8333, 0.1749], ["Ga", 1.0, 0.3333, 0.1749], ["N", 0.0, 0.5, 0.1893], ["N", 0.1667, 0.8333, 0.1893], ["N", 0.0, 0.0, 0.1893], ["N", 0.1667, 0.3333, 0.1893], ["N", 0.3333, 0.6667, 0.1893], ["N", 0.3333, 0.1667, 0.1893], ["N", 0.5, 0.5, 0.1893], ["N", 0.6667, 0.8333, 0.1893], ["N", 0.5, 0.0, 0.1893], ["N", 0.6667, 0.3333, 0.1893], ["N", 0.8333, 0.6667, 0.1893], ["N", 0.8333, 0.1667, 0.1893], ["Ga", 0.0, 0.5, 0.2332], ["Ga", 0.1667, 0.8333, 0.2332], ["Ga", 0.0, 0.0, 0.2332], ["Ga", 0.1667, 0.3333, 0.2332], ["Ga", 0.3333, 0.6667, 0.2332], ["Ga", 0.3333, 0.1667, 0.2332], ["Ga", 0.5, 0.5, 0.2332], ["Ga", 0.6667, 0.8333, 0.2332], ["Ga", 0.5, 0.0, 0.2332], ["Ga", 0.6667, 0.3333, 0.2332], ["Ga", 0.8333, 0.6667, 0.2332], ["Ga", 0.8333, 0.1667, 0.2332], ["N", 0.1667, 0.6667, 0.2476], ["N", 0.3333, 1.0, 0.2476], ["N", 0.1667, 0.1667, 0.2476], ["N", 0.3333, 0.5, 0.2476], ["N", 0.5, 0.8333, 0.2476], ["N", 0.5, 0.3333, 0.2476], ["N", 0.6667, 0.6667, 0.2476], ["N", 0.8333, 1.0, 0.2476], ["N", 0.6667, 0.1667, 0.2476], ["N", 0.8333, 0.5, 0.2476], ["N", 0.0, 0.8333, 0.2476], ["N", 1.0, 0.3333, 0.2476], ["H", 0.3333, 1.0, 0.2705], ["H", 0.1667, 0.1667, 0.2705], ["H", 0.3333, 0.5, 0.2705], ["H", 0.5, 0.8333, 0.2705], ["H", 0.6667, 0.6667, 0.2705], ["H", 0.6667, 0.1667, 0.2705], ["H", 0.8333, 0.5, 0.2705], ["H", 0.0, 0.8333, 0.2705], ["H", 1.0, 0.3333, 0.2705], ["O", 0.2386, 0.0557, 0.9089], ["Ti", 0.8808, 0.7903, 0.9306], ["O", 0.7215, 0.6237, 0.9067], ["O", 0.2181, 0.7352, 0.7568], ["Ti", 0.8049, 0.0092, 0.9341], ["O", 0.1063, 0.7658, 0.8105], ["O", 0.8288, 0.8876, 0.9017], ["Hf", 0.3985, 0.3809, 0.8242], ["O", 0.3709, 0.7069, 0.67], ["O", 0.6918, 0.1739, 0.8301], ["O", 0.5186, 0.8269, 0.7652], ["O", 0.4163, 0.9728, 0.7937], ["Hf", 0.5121, 0.4079, 0.7495], ["O", 0.506, 0.4827, 0.9607], ["Ti", 0.6801, 0.3267, 0.8213], ["O", 0.2951, 0.3185, 0.9099], ["O", 0.7633, 0.7164, 0.8442], ["Ti", 0.1813, 0.171, 0.9344], ["O", 0.7605, 0.8708, 0.7878], ["O", 0.8699, 0.1713, 0.6708], ["O", 0.2984, 0.9985, 0.8581], ["O", 0.7058, 0.8521, 0.9567], ["Ti", 0.6234, 0.6249, 0.8723], ["Ti", 0.6964, 0.6873, 0.7989], ["O", 0.5201, 0.6059, 0.8198], ["O", 0.7044, 0.0406, 0.9083], ["O", 0.0355, 0.1418, 0.8992], ["Hf", 0.1141, 0.4011, 0.806], ["O", 0.8411, 0.6457, 0.6721], ["O", 0.5061, 0.6936, 0.8757], ["O", 0.5081, 0.7086, 0.7153], ["Hf", 0.4873, 0.0178, 0.8429], ["O", 0.828, 0.642, 0.7962], ["O", 0.2899, 0.8494, 0.9091], ["O", 0.826, 0.3532, 0.9013], ["O", 0.4763, 0.5008, 0.67], ["Ti", 0.0055, 0.3223, 0.6948], ["O", 0.19, 0.8501, 0.9632], ["O", 0.9752, 0.6439, 0.7215], ["O", 0.6304, 0.1767, 0.737], ["O", 0.9655, 0.4516, 0.6699], ["Hf", 0.6444, 0.4693, 0.9386], ["O", 0.2942, 0.1411, 0.9607], ["O", 0.1635, 0.5061, 0.7138], ["O", 0.0256, 0.8806, 0.8583], ["O", 0.9659, 0.9659, 0.6707], ["O", 0.7534, 0.351, 0.7839], ["Hf", 0.2261, 0.1892, 0.7078], ["Hf", 0.401, 0.2042, 0.88], ["O", 0.398, 0.2055, 0.7311], ["Ti", 0.6493, 0.8041, 0.7443], ["O", 0.4919, 0.2262, 0.8368], ["Hf", 0.171, 0.3329, 0.8773], ["Ti", 0.4159, 0.6832, 0.84], ["O", 0.3066, 0.6209, 0.9589], ["O", 0.8281, 0.8537, 0.7202], ["O", 0.3448, 0.8028, 0.8436], ["O", 0.8944, 0.3597, 0.7233], ["Ti", 0.0865, 0.5787, 0.7399], ["O", 0.6944, 0.3376, 0.9601], ["Ti", 0.5236, 0.9916, 0.7583], ["Hf", 0.0028, 0.8273, 0.6993], ["O", 0.9307, 0.223, 0.7932], ["Ti", 0.8295, 0.2698, 0.7636], ["O", 0.8095, 0.1519, 0.9578], ["Hf", 0.8176, 0.4779, 0.696], ["Hf", 0.5083, 0.1518, 0.7017], ["O", 0.5408, 0.2933, 0.9146], ["Ti", 0.5171, 0.8687, 0.6919], ["Ti", 0.2618, 0.7793, 0.7972], ["O", 0.8912, 0.0445, 0.8415], ["O", 0.0177, 0.4844, 0.9608], ["O", 0.8278, 0.4679, 0.8443], ["O", 0.0263, 0.4608, 0.7726], ["O", 0.0523, 0.6538, 0.8695], ["O", 0.5977, 0.9073, 0.8305], ["O", 0.8204, 0.6471, 0.96], ["O", 0.1795, 0.3441, 0.6732], ["O", 0.6651, 0.4417, 0.7241], ["Ti", 0.8431, 0.9998, 0.6965], ["O", 0.5144, 0.0142, 0.6687], ["O", 0.0211, 0.3602, 0.8496], ["Ti", 0.9601, 0.4544, 0.8752], ["O", 0.5274, 0.103, 0.8856], ["O", 0.5173, 0.438, 0.8658], ["O", 0.4929, 0.0396, 0.9558], ["O", 0.0093, 0.1727, 0.715], ["Ti", 0.9531, 0.9876, 0.8716], ["Ti", 0.7617, 0.0238, 0.8113], ["O", 0.1405, 0.8374, 0.6711], ["O", 0.2512, 0.2292, 0.8533], ["O", 0.6767, 0.8861, 0.6689], ["O", 0.1501, 0.3095, 0.9586], ["O", 0.4328, 0.9444, 0.7196], ["O", 0.2921, 0.4821, 0.8472], ["O", 0.1284, 0.9988, 0.7218], ["O", 0.022, 0.8018, 0.9134], ["O", 0.6106, 0.6269, 0.7599], ["O", 0.3405, 0.3959, 0.7276], ["Hf", 0.6602, 0.1873, 0.9232], ["O", 0.3384, 0.166, 0.6743], ["Ti", 0.173, 0.8516, 0.882], ["Ti", 0.3118, 0.974, 0.9393], ["Ti", 0.1556, 0.4786, 0.9431], ["O", 0.7027, 0.0785, 0.7763], ["O", 0.25, 0.3451, 0.7945], ["O", 0.6569, 0.3083, 0.6725], ["O", 0.9904, 0.9965, 0.9535], ["Hf", 0.9349, 0.6876, 0.8353], ["O", 0.2651, 0.6159, 0.8053], ["Hf", 0.3545, 0.535, 0.6953], ["O", 0.1199, 0.4638, 0.9016], ["O", 0.6828, 0.9711, 0.7198], ["O", 0.5417, 0.3919, 0.7936]]}, "structure_after_r2scan": {"lattice_angstrom": [[9.567, 5.524, 0.0], [-9.567, 5.524, 0.0], [0.0, 0.0, 44.549]], "sites_fractional": [["Ga", 0.9981, 0.4971, 0.6291], ["Ga", 0.165, 0.8348, 0.6312], ["Ga", 0.9969, 0.9963, 0.6293], ["Ga", 0.17, 0.3359, 0.6299], ["Ga", 0.3372, 0.6742, 0.6284], ["Ga", 0.3337, 0.1666, 0.632], ["Ga", 0.5005, 0.5016, 0.63], ["Ga", 0.6692, 0.839, 0.6287], ["Ga", 0.5025, 0.0035, 0.6272], ["Ga", 0.6651, 0.3299, 0.6305], ["Ga", 0.834, 0.666, 0.6306], ["Ga", 0.8371, 0.1681, 0.6292], ["N", 0.1655, 0.6675, 0.6164], ["N", 0.3325, 0.0013, 0.6158], ["N", 0.1672, 0.1663, 0.617], ["N", 0.3336, 0.5037, 0.6152], ["N", 0.5026, 0.8373, 0.6138], ["N", 0.4996, 0.3327, 0.6163], ["N", 0.6687, 0.6698, 0.6164], ["N", 0.836, 0.0028, 0.6142], ["N", 0.6717, 0.1696, 0.6149], ["N", 0.8306, 0.498, 0.6156], ["N", 0.9982, 0.8317, 0.615], ["N", 0.004, 0.334, 0.6148], ["Ga", 0.1663, 0.6671, 0.572], ["Ga", 0.3324, 0.0002, 0.5719], ["Ga", 0.1669, 0.1666, 0.5723], ["Ga", 0.3332, 0.5004, 0.5716], ["Ga", 0.5005, 0.8338, 0.5707], ["Ga", 0.4998, 0.3329, 0.5722], ["Ga", 0.6673, 0.6672, 0.5721], ["Ga", 0.8339, 0.0006, 0.5711], ["Ga", 0.668, 0.1677, 0.5713], ["Ga", 0.8325, 0.4997, 0.5718], ["Ga", 0.9995, 0.8328, 0.5717], ["Ga", 0.0008, 0.3334, 0.5714], ["N", 0.0, 0.5, 0.5572], ["N", 0.1667, 0.8333, 0.5572], ["N", 0.0, 0.0, 0.5572], ["N", 0.1667, 0.3333, 0.5572], ["N", 0.3333, 0.6667, 0.5572], ["N", 0.3333, 0.1667, 0.5572], ["N", 0.5, 0.5, 0.5572], ["N", 0.6667, 0.8333, 0.5572], ["N", 0.5, 0.0, 0.5572], ["N", 0.6667, 0.3333, 0.5572], ["N", 0.8333, 0.6667, 0.5572], ["N", 0.8333, 0.1667, 0.5572], ["Ga", 0.0, 0.5, 0.5132], ["Ga", 0.1667, 0.8333, 0.5132], ["Ga", 0.0, 0.0, 0.5132], ["Ga", 0.1667, 0.3333, 0.5132], ["Ga", 0.3333, 0.6667, 0.5132], ["Ga", 0.3333, 0.1667, 0.5132], ["Ga", 0.5, 0.5, 0.5132], ["Ga", 0.6667, 0.8333, 0.5132], ["Ga", 0.5, 0.0, 0.5132], ["Ga", 0.6667, 0.3333, 0.5132], ["Ga", 0.8333, 0.6667, 0.5132], ["Ga", 0.8333, 0.1667, 0.5132], ["N", 0.1667, 0.6667, 0.4988], ["N", 0.3333, 1.0, 0.4988], ["N", 0.1667, 0.1667, 0.4988], ["N", 0.3333, 0.5, 0.4988], ["N", 0.5, 0.8333, 0.4988], ["N", 0.5, 0.3333, 0.4988], ["N", 0.6667, 0.6667, 0.4988], ["N", 0.8333, 1.0, 0.4988], ["N", 0.6667, 0.1667, 0.4988], ["N", 0.8333, 0.5, 0.4988], ["N", 0.0, 0.8333, 0.4988], ["N", 1.0, 0.3333, 0.4988], ["Ga", 0.1667, 0.6667, 0.4549], ["Ga", 0.3333, 1.0, 0.4549], ["Ga", 0.1667, 0.1667, 0.4549], ["Ga", 0.3333, 0.5, 0.4549], ["Ga", 0.5, 0.8333, 0.4549], ["Ga", 0.5, 0.3333, 0.4549], ["Ga", 0.6667, 0.6667, 0.4549], ["Ga", 0.8333, 1.0, 0.4549], ["Ga", 0.6667, 0.1667, 0.4549], ["Ga", 0.8333, 0.5, 0.4549], ["Ga", 0.0, 0.8333, 0.4549], ["Ga", 1.0, 0.3333, 0.4549], ["N", 0.0, 0.5, 0.4406], ["N", 0.1667, 0.8333, 0.4406], ["N", 0.0, 0.0, 0.4406], ["N", 0.1667, 0.3333, 0.4406], ["N", 0.3333, 0.6667, 0.4406], ["N", 0.3333, 0.1667, 0.4406], ["N", 0.5, 0.5, 0.4406], ["N", 0.6667, 0.8333, 0.4406], ["N", 0.5, 0.0, 0.4406], ["N", 0.6667, 0.3333, 0.4406], ["N", 0.8333, 0.6667, 0.4406], ["N", 0.8333, 0.1667, 0.4406], ["Ga", 0.0, 0.5, 0.3966], ["Ga", 0.1667, 0.8333, 0.3966], ["Ga", 0.0, 0.0, 0.3966], ["Ga", 0.1667, 0.3333, 0.3966], ["Ga", 0.3333, 0.6667, 0.3966], ["Ga", 0.3333, 0.1667, 0.3966], ["Ga", 0.5, 0.5, 0.3966], ["Ga", 0.6667, 0.8333, 0.3966], ["Ga", 0.5, 0.0, 0.3966], ["Ga", 0.6667, 0.3333, 0.3966], ["Ga", 0.8333, 0.6667, 0.3966], ["Ga", 0.8333, 0.1667, 0.3966], ["N", 0.1667, 0.6667, 0.3823], ["N", 0.3333, 1.0, 0.3823], ["N", 0.1667, 0.1667, 0.3823], ["N", 0.3333, 0.5, 0.3823], ["N", 0.5, 0.8333, 0.3823], ["N", 0.5, 0.3333, 0.3823], ["N", 0.6667, 0.6667, 0.3823], ["N", 0.8333, 1.0, 0.3823], ["N", 0.6667, 0.1667, 0.3823], ["N", 0.8333, 0.5, 0.3823], ["N", 0.0, 0.8333, 0.3823], ["N", 1.0, 0.3333, 0.3823], ["H", 0.3333, 1.0, 0.3594], ["H", 0.1667, 0.1667, 0.3594], ["H", 0.3333, 0.5, 0.3594], ["H", 0.5, 0.8333, 0.3594], ["H", 0.6667, 0.6667, 0.3594], ["H", 0.6667, 0.1667, 0.3594], ["H", 0.8333, 0.5, 0.3594], ["H", 0.0, 0.8333, 0.3594], ["H", 1.0, 0.3333, 0.3594], ["Ga", 0.9997, 0.4994, 0.0008], ["Ga", 0.1674, 0.833, 0.0031], ["Ga", 0.9973, 0.9976, 0.9974], ["Ga", 0.1635, 0.3282, 0.0012], ["Ga", 0.3304, 0.6628, 0.999], ["Ga", 0.3312, 0.1655, 0.0015], ["Ga", 0.4974, 0.4978, 0.0012], ["Ga", 0.6677, 0.833, 0.9983], ["Ga", 0.5003, 0.0048, 0.998], ["Ga", 0.6697, 0.3312, 0.0008], ["Ga", 0.8314, 0.6644, 0.0016], ["Ga", 0.8328, 0.167, 0.9991], ["N", 0.1669, 0.6654, 0.0151], ["N", 0.3362, 0.0019, 0.0154], ["N", 0.1618, 0.1616, 0.0145], ["N", 0.3305, 0.4964, 0.0148], ["N", 0.4989, 0.8342, 0.0115], ["N", 0.5007, 0.3304, 0.0146], ["N", 0.6648, 0.6673, 0.0146], ["N", 0.8341, 0.0002, 0.0135], ["N", 0.6666, 0.1642, 0.0144], ["N", 0.8344, 0.4997, 0.0151], ["N", 0.9981, 0.8339, 0.014], ["N", 0.998, 0.3308, 0.0147], ["Ga", 0.1669, 0.666, 0.0585], ["Ga", 0.3349, 0.0009, 0.0587], ["Ga", 0.1653, 0.1655, 0.0583], ["Ga", 0.3329, 0.4996, 0.0583], ["Ga", 0.5, 0.8338, 0.0569], ["Ga", 0.5003, 0.3329, 0.0583], ["Ga", 0.6663, 0.6673, 0.0582], ["Ga", 0.8339, 0.0003, 0.0574], ["Ga", 0.6666, 0.1659, 0.0581], ["Ga", 0.8337, 0.5, 0.0586], ["Ga", 0.9995, 0.8343, 0.0582], ["Ga", 0.9993, 0.3325, 0.0583], ["N", 0.0, 0.5, 0.0727], ["N", 0.1667, 0.8333, 0.0727], ["N", 0.0, 0.0, 0.0727], ["N", 0.1667, 0.3333, 0.0727], ["N", 0.3333, 0.6667, 0.0727], ["N", 0.3333, 0.1667, 0.0727], ["N", 0.5, 0.5, 0.0727], ["N", 0.6667, 0.8333, 0.0727], ["N", 0.5, 0.0, 0.0727], ["N", 0.6667, 0.3333, 0.0727], ["N", 0.8333, 0.6667, 0.0727], ["N", 0.8333, 0.1667, 0.0727], ["Ga", 0.0, 0.5, 0.1166], ["Ga", 0.1667, 0.8333, 0.1166], ["Ga", 0.0, 0.0, 0.1166], ["Ga", 0.1667, 0.3333, 0.1166], ["Ga", 0.3333, 0.6667, 0.1166], ["Ga", 0.3333, 0.1667, 0.1166], ["Ga", 0.5, 0.5, 0.1166], ["Ga", 0.6667, 0.8333, 0.1166], ["Ga", 0.5, 0.0, 0.1166], ["Ga", 0.6667, 0.3333, 0.1166], ["Ga", 0.8333, 0.6667, 0.1166], ["Ga", 0.8333, 0.1667, 0.1166], ["N", 0.1667, 0.6667, 0.131], ["N", 0.3333, 1.0, 0.131], ["N", 0.1667, 0.1667, 0.131], ["N", 0.3333, 0.5, 0.131], ["N", 0.5, 0.8333, 0.131], ["N", 0.5, 0.3333, 0.131], ["N", 0.6667, 0.6667, 0.131], ["N", 0.8333, 1.0, 0.131], ["N", 0.6667, 0.1667, 0.131], ["N", 0.8333, 0.5, 0.131], ["N", 0.0, 0.8333, 0.131], ["N", 1.0, 0.3333, 0.131], ["Ga", 0.1667, 0.6667, 0.1749], ["Ga", 0.3333, 1.0, 0.1749], ["Ga", 0.1667, 0.1667, 0.1749], ["Ga", 0.3333, 0.5, 0.1749], ["Ga", 0.5, 0.8333, 0.1749], ["Ga", 0.5, 0.3333, 0.1749], ["Ga", 0.6667, 0.6667, 0.1749], ["Ga", 0.8333, 1.0, 0.1749], ["Ga", 0.6667, 0.1667, 0.1749], ["Ga", 0.8333, 0.5, 0.1749], ["Ga", 0.0, 0.8333, 0.1749], ["Ga", 1.0, 0.3333, 0.1749], ["N", 0.0, 0.5, 0.1893], ["N", 0.1667, 0.8333, 0.1893], ["N", 0.0, 0.0, 0.1893], ["N", 0.1667, 0.3333, 0.1893], ["N", 0.3333, 0.6667, 0.1893], ["N", 0.3333, 0.1667, 0.1893], ["N", 0.5, 0.5, 0.1893], ["N", 0.6667, 0.8333, 0.1893], ["N", 0.5, 0.0, 0.1893], ["N", 0.6667, 0.3333, 0.1893], ["N", 0.8333, 0.6667, 0.1893], ["N", 0.8333, 0.1667, 0.1893], ["Ga", 0.0, 0.5, 0.2332], ["Ga", 0.1667, 0.8333, 0.2332], ["Ga", 0.0, 0.0, 0.2332], ["Ga", 0.1667, 0.3333, 0.2332], ["Ga", 0.3333, 0.6667, 0.2332], ["Ga", 0.3333, 0.1667, 0.2332], ["Ga", 0.5, 0.5, 0.2332], ["Ga", 0.6667, 0.8333, 0.2332], ["Ga", 0.5, 0.0, 0.2332], ["Ga", 0.6667, 0.3333, 0.2332], ["Ga", 0.8333, 0.6667, 0.2332], ["Ga", 0.8333, 0.1667, 0.2332], ["N", 0.1667, 0.6667, 0.2476], ["N", 0.3333, 1.0, 0.2476], ["N", 0.1667, 0.1667, 0.2476], ["N", 0.3333, 0.5, 0.2476], ["N", 0.5, 0.8333, 0.2476], ["N", 0.5, 0.3333, 0.2476], ["N", 0.6667, 0.6667, 0.2476], ["N", 0.8333, 1.0, 0.2476], ["N", 0.6667, 0.1667, 0.2476], ["N", 0.8333, 0.5, 0.2476], ["N", 0.0, 0.8333, 0.2476], ["N", 1.0, 0.3333, 0.2476], ["H", 0.3333, 1.0, 0.2705], ["H", 0.1667, 0.1667, 0.2705], ["H", 0.3333, 0.5, 0.2705], ["H", 0.5, 0.8333, 0.2705], ["H", 0.6667, 0.6667, 0.2705], ["H", 0.6667, 0.1667, 0.2705], ["H", 0.8333, 0.5, 0.2705], ["H", 0.0, 0.8333, 0.2705], ["H", 1.0, 0.3333, 0.2705], ["O", 0.2434, 0.0585, 0.9082], ["Ti", 0.8809, 0.7946, 0.9307], ["O", 0.7203, 0.627, 0.907], ["O", 0.2291, 0.7373, 0.7562], ["Ti", 0.7962, 0.0061, 0.9345], ["O", 0.118, 0.7687, 0.8098], ["O", 0.8262, 0.89, 0.9019], ["Hf", 0.4037, 0.3775, 0.824], ["O", 0.3728, 0.7109, 0.6696], ["O", 0.6981, 0.1971, 0.8278], ["O", 0.5287, 0.8373, 0.7656], ["O", 0.4258, 0.9848, 0.7923], ["Hf", 0.5127, 0.4123, 0.7492], ["O", 0.5042, 0.4834, 0.9609], ["Ti", 0.686, 0.3455, 0.8192], ["O", 0.2931, 0.3228, 0.9102], ["O", 0.7681, 0.7188, 0.8436], ["Ti", 0.1812, 0.1739, 0.934], ["O", 0.7721, 0.8763, 0.7869], ["O", 0.8714, 0.1738, 0.6704], ["O", 0.308, 0.9968, 0.8577], ["O", 0.6986, 0.8511, 0.9572], ["Ti", 0.6268, 0.6295, 0.8721], ["Ti", 0.7041, 0.6931, 0.7982], ["O", 0.5225, 0.6074, 0.8185], ["O", 0.6955, 0.0374, 0.909], ["O", 0.04, 0.1399, 0.8988], ["Hf", 0.1238, 0.4012, 0.8053], ["O", 0.8424, 0.6481, 0.6721], ["O", 0.5055, 0.6932, 0.8741], ["O", 0.509, 0.7136, 0.7153], ["Hf", 0.5028, 0.0311, 0.8405], ["O", 0.8389, 0.6524, 0.7952], ["O", 0.2962, 0.8557, 0.9094], ["O", 0.8309, 0.3569, 0.9004], ["O", 0.4784, 0.5045, 0.6699], ["Ti", 0.0078, 0.3288, 0.6939], ["O", 0.1882, 0.851, 0.9628], ["O", 0.9794, 0.6476, 0.7213], ["O", 0.6318, 0.1853, 0.7365], ["O", 0.9644, 0.4531, 0.6694], ["Hf", 0.6436, 0.4732, 0.9387], ["O", 0.2937, 0.1425, 0.9604], ["O", 0.165, 0.5115, 0.7123], ["O", 0.033, 0.8854, 0.8573], ["O", 0.9666, 0.9688, 0.6706], ["O", 0.77, 0.3689, 0.7824], ["Hf", 0.2268, 0.1925, 0.708], ["Hf", 0.4074, 0.2053, 0.8795], ["O", 0.3988, 0.2104, 0.7311], ["Ti", 0.6525, 0.8077, 0.7436], ["O", 0.4922, 0.2352, 0.8355], ["Hf", 0.1681, 0.3286, 0.8768], ["Ti", 0.412, 0.6708, 0.838], ["O", 0.3058, 0.6194, 0.9588], ["O", 0.8288, 0.8577, 0.7198], ["O", 0.3696, 0.8132, 0.8384], ["O", 0.8969, 0.3643, 0.7227], ["Ti", 0.0932, 0.5846, 0.7395], ["O", 0.6971, 0.3431, 0.9598], ["Ti", 0.535, 0.0039, 0.7576], ["Hf", 0.0042, 0.8306, 0.6994], ["O", 0.9405, 0.2268, 0.7934], ["Ti", 0.8399, 0.2799, 0.7633], ["O", 0.8127, 0.1552, 0.9575], ["Hf", 0.8184, 0.4815, 0.6963], ["Hf", 0.5064, 0.1535, 0.7014], ["O", 0.5417, 0.2966, 0.9146], ["Ti", 0.5192, 0.8729, 0.6913], ["Ti", 0.2749, 0.786, 0.7966], ["O", 0.9118, 0.0548, 0.8408], ["O", 0.0177, 0.4841, 0.9602], ["O", 0.8363, 0.4797, 0.8437], ["O", 0.038, 0.4597, 0.7712], ["O", 0.0629, 0.6612, 0.8691], ["O", 0.63, 0.9428, 0.8308], ["O", 0.8189, 0.651, 0.9601], ["O", 0.1801, 0.349, 0.6727], ["O", 0.6663, 0.4513, 0.7239], ["Ti", 0.8462, 0.0073, 0.6963], ["O", 0.5131, 0.017, 0.6684], ["O", 0.0242, 0.3648, 0.8489], ["Ti", 0.9655, 0.4603, 0.8742], ["O", 0.5408, 0.1167, 0.8835], ["O", 0.5217, 0.4435, 0.8656], ["O", 0.4941, 0.0448, 0.956], ["O", 0.0099, 0.1772, 0.7146], ["Ti", 0.9543, 0.9849, 0.8715], ["Ti", 0.7845, 0.0347, 0.809], ["O", 0.1416, 0.8413, 0.6711], ["O", 0.2566, 0.2298, 0.8539], ["O", 0.6769, 0.89, 0.6686], ["O", 0.1477, 0.3077, 0.9587], ["O", 0.4378, 0.9497, 0.7197], ["O", 0.2903, 0.4747, 0.8457], ["O", 0.13, 0.002, 0.7217], ["O", 0.0215, 0.8073, 0.913], ["O", 0.6132, 0.6319, 0.7598], ["O", 0.343, 0.4023, 0.7271], ["Hf", 0.6645, 0.1947, 0.9225], ["O", 0.3373, 0.1685, 0.6742], ["Ti", 0.179, 0.8598, 0.8824], ["Ti", 0.3138, 0.9776, 0.9397], ["Ti", 0.1557, 0.4779, 0.9427], ["O", 0.7171, 0.0891, 0.7747], ["O", 0.2594, 0.3439, 0.7934], ["O", 0.6574, 0.3119, 0.6728], ["O", 0.987, 0.9942, 0.9536], ["Hf", 0.9449, 0.6953, 0.8343], ["O", 0.2681, 0.6141, 0.8044], ["Hf", 0.3572, 0.5399, 0.6949], ["O", 0.1228, 0.4631, 0.9011], ["O", 0.685, 0.9766, 0.7192], ["O", 0.5533, 0.4003, 0.7931]]}, "definitions": "The barrier for holes is the channel's valence edge less the insulator's, and that for electrons is the insulator's conduction edge less the channel's. By our own rule, the glass's valence edge passes over one filled level for every 20 anions, which in oxides usually puts it 0.2 to 0.7 eV under the highest, and with nitrogen can put it further. Its conduction edge passes over up to as many empty levels that are spread over fewer than ten atoms.", "run_times": ["r²SCAN and HSE06 on the channel's crystal (4 atoms): 11 s on 16 vCPUs (Intel Xeon).", "melt, quench and vibrations of the glass with PET-MAD, 6 runs (105 atoms): 894 to 1,101 s each on 4 vCPUs (Intel Xeon).", "r²SCAN relaxation of the glass in the DFT code, 6 runs (105 atoms): 194 to 494 s each on 16 vCPUs (AMD EPYC).", "levels of the glass in the DFT code, once with HSE06 and twice with dielectric-dependent PBE0, 6 runs (105 atoms): 345 to 821 s each on 16 vCPUs (AMD EPYC, Intel Xeon).", "melt and quench of the insulator on the channel with PET-MAD, 10 runs (282 atoms): 1,257 to 3,407 s each on 16 vCPUs (AMD EPYC).", "r²SCAN relaxation of the stack in the DFT code, 10 runs (372 atoms): 469 to 1,020 s each on 16 vCPUs (AMD EPYC, Intel Xeon)."]}